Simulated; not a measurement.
{"formula": "Sb2Se2S", "space_group": "R3m", "property": "large polarons", "method": {"name": "r²SCAN+rVV10, by Fröhlich's model and Feynman's solution of it, from the band masses, the Born charges and the vibrations at Γ, with the response to a field in r²SCAN", "program": "dft", "known_error": "In our tests on six simple semiconductors and halides, the electrons' coupling lay within 20% of the value that follows from measurements in five (listed by Devreese, arXiv:cond-mat/0004497) and was half of it in CuCl (whose measured phonon we took from memory), and holes, edges of d or f bands and compounds of Pb, Bi or Po weren't tested."}, "notes": ["Spin–orbit coupling is left out. Where an edge is made of the levels of Sb or Se, other than s levels, it can change that carrier's mass severalfold, and the other values change with the mass.", "Masses are in electron masses, at the polar phonons' energy from each band edge, and α is the Fröhlich coupling. The model leaves out short-range forces, which can trap a carrier whatever its α.", "Here k is in the reciprocal vectors of the cell that is given.", "The remaining notes are on the crystal's structure and ground state.", "Without spin–orbit coupling, a narrow gap in r²SCAN+rVV10 of a compound of Sb, Te, Hg or Tl can be too wide as well as too narrow.", "With spin–orbit coupling a gap in r²SCAN+rVV10 is usually too narrow, so it needn't be nearer the real one than the gap without."], "caution": "Some of these results are doubtful; see the notes after them.", "values": {"electron_frohlich_coupling": 0.561, "electron_polaron_binding_meV": 12, "electron_polaron_mass_m_e": 0.25, "hole_frohlich_coupling": 0.9, "hole_polaron_binding_meV": 20, "hole_polaron_mass_m_e": 0.79, "mean_longitudinal_polar_phonon_meV": 22}, "structure": {"cell": {"a": 3.983, "c": 28.615}, "sites": [["Sb", "3a", 0, 0, 0], ["Sb", "3a", 0, 0, 0.2004], ["Se", "3a", 0, 0, 0.388], ["Se", "3a", 0, 0, 0.5997], ["S", "3a", 0, 0, 0.8189]], "relaxed_in": "r²SCAN+rVV10", "starting_structure": "a calculated one from the Alexandria database"}, "ground_state": {"method": "r²SCAN+rVV10", "program": "dft", "energy_above_hull_meV_per_atom": 47, "magnetic_order": "none"}, "notes_on_the_results": {"notes": ["ε∞ is 19.76 and ε₀ is 163, and 1/ε∞ − 1/ε₀, as a mean over directions, is 0.0433. The longitudinal polar modes that screen most lie between 15 and 28 meV.", "Electrons, at Γ: the conductivity mass is 0.22, and α uses ⟨√m⟩² = 0.25. Summed over the polar modes, α is 0.56, and with a mean phonon of 21 meV the length √(ħ/2mω) is 26.9 Å. The polaron is bound by 11.9 meV, and its mass is 0.25. With the band's anisotropy, the coupling is taken to add to the polaron's mass as α = 0.62 would in a round band. By direction and band, the masses run from about 0.16 to 0.76 or more, so one mass stands for them only roughly.", "Holes, at Γ: the conductivity mass is 0.66, and α uses ⟨√m⟩² = 0.70. Summed over the polar modes, α is 0.90, and with a mean phonon of 22 meV the length √(ħ/2mω) is 15.7 Å. The polaron is bound by 20.2 meV, and its mass is 0.79. Another valley at a point near k = (0.27, 0, 0.95), 0.08 eV further from the gap, is left out.", "With so narrow a calculated gap, ε∞ and a light band's mass can be far off, and the polarons' values with them.", "The remaining notes are on the crystal's structure and ground state.", "Another structure of this formula, one from OQMD in space group R-3m, lies 23 meV per atom below the crystal."]}, "run_times": {"this_property": ["r²SCAN+rVV10 finite-difference Γ-point phonons with their ground state, 2 runs (5 atoms): 59 s (392 k-points) and 1.7 min (1,350 k-points) on 16 vCPUs (AMD EPYC).", "r²SCAN DFPT permittivity and Born charges with their ground state (5 atoms, 392 k-points, 2,646-point k-mesh for the density and further k-points of its own for the field's response): 70 s on 16 vCPUs (AMD EPYC).", "r²SCAN+rVV10 single point with band energies, 4 runs (5 atoms, 242 k-points): from 13 s (bands at 19 k-points) to 19 s (bands at 56 k-points) on 4 vCPUs (AMD EPYC), summing to 62 s.", "Together these used 65 vCPU-minutes."]}}